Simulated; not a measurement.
{"formula": "BaAs2", "space_group": "Pc", "property": "surface energy and band edges", "of": {"face": "(0 1 0)", "terminations": ["Ba, with 2 As at 0.90 Å, Ba at 1.79 Å and As at 2.70 Å beneath it as cut", "As, with As at 0.59 Å and BaAs at 0.98 Å beneath it as cut"]}, "method": {"name": "r²SCAN+rVV10 on a slab", "program": "dft"}, "notes": ["The slab's two sides differ, so its energy and stress are their means, and any pair of numbers is in the order of the terminations.", "The slab is bare and stoichiometric. A learned potential (PET-OMat) chose its cut."], "caution": "Some of these results are doubtful; see the notes after them.", "structure": {"cell": {"a": 6.58, "b": 12.606, "c": 8.099, "beta": 127.96}, "sites": [["Ba", "2a", 0, 0.0771, 0], ["Ba", "2a", 0.2791, 0.2741, 0.5697], ["Ba", "2a", 0.5516, 0.4163, 0.2027], ["As", "2a", 0.1051, 0.4885, 0.2394], ["As", "2a", 0.4305, 0.0777, 0.9055], ["As", "2a", 0.5727, 0.1083, 0.4622], ["As", "2a", 0.7189, 0.155, 0.2526], ["As", "2a", 0.8529, 0.3439, 1.0026], ["As", "2a", 0.898, 0.3467, 0.7138]], "relaxed_in": "r²SCAN+rVV10", "starting_structure": "a measured one from the Crystallography Open Database", "slab": {"atoms": 36, "thickness_A": 25.2, "surface_cell": {"a": 6.58, "b": 6.58, "gamma": 75.9}}}, "values": {"mean_surface_energy_J_per_m2": null, "ionisation_energy_eV": null, "electron_affinity_eV": null}, "ground_state": {"method": "r²SCAN+rVV10", "program": "dft", "energy_above_hull_meV_per_atom": 0, "magnetic_order": "none"}, "notes_on_the_results": {"notes": ["As cut, the slab has an electric field inside, from a polar cut or from charge that passes between its sides, and it wasn't relaxed. Another termination of this face needn't have one. Such a field tilts a slab's levels, and makes its energy depend on its thickness. So its figures are unreliable, and none is given as a value.", "The cut breaks 11.9 Ba–As (3.28 to 3.50 Å) bonds per nm², besides 2.4 Ba–As (3.93 Å) contacts, for the two new faces together.", "The remaining notes are on the crystal's structure and ground state.", "At its size, the gap in r²SCAN+rVV10 is typically 20 to 40% too narrow, by our tests, and can be under half the real one."], "on_the_method": {"known_error": "None applies, since it gives no value."}}, "run_times": {"this_property": ["The learned potential PET-OMat, first guess at the structure, which DFT may not use (18 atoms): 10 s on 4 vCPUs (AMD EPYC).", "The learned potential PET-OMat, screening and relaxations of candidate slabs, 3 runs (at most 128 atoms): from 2.0 min (1 face) to 9.0 min (16 faces) on 16 vCPUs (AMD EPYC), summing to 13 min.", "r²SCAN+rVV10 single point, 28 runs: from 15 s (36 atoms, 4 k-points, cell with vacuum) to 3.7 min (54 atoms, 45 k-points, cell with vacuum) on 16 vCPUs (AMD EPYC), summing to 47 min.", "r²SCAN+rVV10 single point (18 atoms, 75 k-points): 65 s on 4 vCPUs (Intel Xeon 6975P-C).", "r²SCAN+rVV10 single point (18 atoms, 486 k-points): 6 s on one H100 GPU.", "r²SCAN+rVV10 single point, 3 runs: from 83 s (18 atoms, 495 k-points) to 88 s (36 atoms, 36 k-points, cell with vacuum) on 16 vCPUs (AMD EPYC), summing to 4.3 min.", "r²SCAN+rVV10 relaxation in a fixed cell, 11 runs (cell with vacuum): from 45 s (36 atoms, 8 k-points, 6 steps) to 4.1 min (54 atoms, 18 k-points, 9 steps) on 16 vCPUs (AMD EPYC), summing to 23 min.", "r²SCAN+rVV10 single point with band energies, 3 runs: from 12 s (18 atoms, 40 k-points, bands at 1 k-point) to 5.1 min (72 atoms, 12 k-points, bands at 17 k-points, cell with vacuum) on 16 vCPUs (AMD EPYC), summing to 8.2 min.", "r²SCAN+rVV10 single point with band energies (18 atoms, 32 k-points, bands at 1 k-point): 38 s on 4 vCPUs (Intel Xeon).", "HSE06 single point with band energies (18 atoms, 32 k-points, bands at 5 k-points): 65 s on 32 vCPUs (AMD EPYC).", "HSE06 single point, 5 runs (36 atoms, cell with vacuum): from 99 s (4 k-points) to 6.1 min (8 k-points) on 16 vCPUs (AMD EPYC), summing to 20 min.", "r²SCAN+rVV10 relaxation in a fixed cell, 2 runs (36 atoms, cell with vacuum): 88 s (8 k-points, 8 steps) and 1.7 min (18 k-points, 5 steps) on 16 vCPUs (AMD EPYC).", "Together these used 32 vCPU-hours and 6 s of an H100.", "These runs were for 6 cuts of its faces together."]}}